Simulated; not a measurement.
{"step": "AlH(dmap)* → AlH* + dmap*", "abbreviations": {"dmap": "1-dimethylamino-2-propoxide, C5H12NO"}, "face": "η₂-CuAl(001)", "about": "Part of a network of reactions for the thermal atomic layer deposition of CuAl on itself. The slab was cut from the crystal at rev-vdW-DF2's lattice (a = 12.064, b = 4.085, c = 6.914 Å), and is 11.3 Å thick, with its lowest 70% of atoms held and Al and Cu outermost. That cell is monoclinic, with β = 124.9°. In rev-vdW-DF2 it had the lowest surface energy of 43 endings of 6 low-index faces that aren't polar, each in its smallest cell, at chemical potentials midway between those of the film's equilibria with its two neighbouring solids. In rev-vdW-DF2's tests of this slab with Cl, CO and an adatom, a finer k-mesh than the energies' moved an energy of adsorption by up to 0.02 eV (1.6%), a wider cell (where the site was the same) by 0.01 eV (1.1%), and more held layers by 0.05 eV (3.6%), where the percentages are of those energies' mean size. The film is taken to be this form of the crystal, though it may grow in another, or be amorphous.", "method": "Plane-wave PAW DFT in our DFT code. rev-vdW-DF2 made the structures and vibrations, from starts that learned potentials proposed, and r²SCAN+rVV10, optB88-vdW and RPBE are single points on those structures. optB88-vdW is close kin to rev-vdW-DF2, so their agreement shows little, and RPBE has no dispersion, so it binds large fragments too weakly. A star marks what is adsorbed. Each fragment is alone in its cell on a clean face, where a film that grows is crowded and rough. Energies are electronic, with no zero-point energy unless they say so. The slab is Al60Cu55, with its lowest 80 atoms held, in a cell of 1.23 nm² by 30 Å, with a dipole correction. Its k-mesh is 2×2 shifted for structures and 3×3 shifted for energies, which are extrapolated from a Gaussian smearing of 0.2 eV. Each energy had a search for lower electronic states. rev-vdW-DF2's also tested for a magnet, and the other methods have spin only where it found one. Wavenumbers are with the slab held still, so by the reduced mass the stretch of a bond to one of its atoms is too low, by up to about half where that atom is much the lighter. Reactants and products are each at their lowest found, and apart, from runs that aren't among those timed here. Atoms count as bonded within 1.22 times the sum of their covalent radii plus 0.1 Å, and hollows of different stacking aren't told apart.", "search": "The learned potential PET-MAD began 32 scans, and refined the lowest, which it also tried at 24 other places. Another learned potential climbed from 32 copies of the lowest tops. DFT tried 3 of the lowest paths, and a lower one may exist. Moves between sites and conformers are taken to be faster than the step. One calculator jumped between all these structures, which is the likely cause of any warning on its trajectory's energy.", "known_errors": ["Against 15 barriers of small molecules on Ru, Rh, Ir and NiAl, derived from measurements (three are those of functionals that match molecular beams, one of them RPBE), the mean absolute error was 0.41 eV (46% of the mean size) in rev-vdW-DF2, 0.50 (55%) in r²SCAN+rVV10, 0.35 (39%) in optB88-vdW and 0.16 (18%) in RPBE. On average rev-vdW-DF2 put the 7 from the gas 0.56 eV (77%) too low, the 5 splittings on the surface 0.29 eV (31%) too low and the 3 recombinations 0.28 eV (22%) too high. In rev-vdW-DF2, 29 differences between them of over 0.2 eV (0.87 on average) were 58% off, and 86% had the right sign. So rev-vdW-DF2 missed our pass mark (0.2 eV and 25%, with differences under 50% off and 85% right in sign). RPBE met it. Trends between faces are barely tested. No measured case had a halogen, a precursor or a large ligand, or was on Mo or a silicide.", "In all 26 whole reactions that were checked against tabulated enthalpies (of metal halides, carbonyls and RuO₄), all four methods put the way from the gaseous precursor to the film too far uphill, by a mean 1.6 to 1.9 eV a molecule (47% to 57% of the mean size). Their spread doesn't show this error, and how it's shared among the steps is unknown.", "A random 162 steps were searched again on PET-MAD alone, about three times as hard and from another seed. In rev-vdW-DF2 its top was over 0.1 eV lower (about 14% of a typical barrier) in 24, and that much higher in 11. Only 10 of the lower ones were converged saddles that lead to the products, and those were at most 0.5 eV lower.", "As a test of the program alone, VASP made r²SCAN+rVV10 single points on the same structures for 1099 steps of smaller fragments without spin. Its barriers differed from our DFT code's by a mean 0.004 eV (0.6% of their mean size), and by at most 0.03."], "outcome": "The top is a saddle that was converged on DFT's forces, with a negative curvature along its mode. DFT relaxations from its two sides gave the structures before and after it. Those could stop at 0.05 eV/Å, so either may be a shelf and no true minimum.", "top_above_the_reactants_eV": {"rev-vdW-DF2": 1.19, "r²SCAN+rVV10": 1.49, "optB88-vdW": 1.16, "RPBE": 1.38, "range": "0.33 eV, 25% of their mean size (0.33 eV without RPBE)"}, "reaction_energy_eV": {"rev-vdW-DF2": 0.38, "r²SCAN+rVV10": 0.62, "optB88-vdW": 0.32, "RPBE": 0.5, "range": "0.30 eV, 66% of their mean size (0.30 eV without RPBE)", "signs": "agree"}, "rates": {"about": "By transition-state theory, at kT/h over the highest in free energy of the top and the two sides, with no tunnelling, diffusion or count of equivalent paths. Where two fragments meet, a constant is per site, and is to be multiplied by both coverages. The adsorbate's atoms vibrate harmonically on a rigid slab, with imaginary modes and those under 50 cm⁻¹ raised to that, which understates the entropy of what is loosely bound.", "°C": [200, 300, 400], "forward": {"rev-vdW-DF2_zero_point_change_to_the_top_eV": -0.06, "rev-vdW-DF2_prefactor_over_the_top_at_300_°C_per_s": "4.2e+12", "log10_rate_constant_per_s": {"rev-vdW-DF2": [0.6, 2.7, 4.2], "r²SCAN+rVV10": [-2.7, 0.1, 2.0], "optB88-vdW": [0.9, 3.0, 4.5], "RPBE": [-1.5, 1.0, 2.8], "range": [3.6, 2.9, 2.5], "range_without_RPBE": [3.6, 2.9, 2.5]}}, "backward": {"rev-vdW-DF2_zero_point_change_to_the_top_eV": -0.03, "rev-vdW-DF2_prefactor_over_the_top_at_300_°C_per_s": "3.8e+12", "log10_rate_constant_per_s": {"rev-vdW-DF2": [4.2, 5.7, 6.7], "r²SCAN+rVV10": [3.6, 5.2, 6.3], "optB88-vdW": [4.0, 5.5, 6.6], "RPBE": [3.5, 5.1, 6.2], "range": [0.7, 0.6, 0.5], "range_without_RPBE": [0.6, 0.5, 0.4]}}}, "in_rev-vdW-DF2": {"apart": {"AlH(dmap)*": "Al to 3 Al and 2 Cu; O to 1 Al; H to 1 Al", "AlH*": "Al to 3 Al and 2 Cu; H to 1 Al", "dmap*": "O to 2 Al; N to 1 Al"}, "along_the_path": {"before": {"eV_against_the_top_on_the_structures_mesh": -1.06, "parting_Al1–O8_Å": 1.85, "bonded": "Al to 3 Al and 2 Cu; O to 1 Al; H to 1 Al"}, "top": {"eV_against_the_top_on_the_structures_mesh": 0.0, "parting_Al1–O8_Å": 2.59, "bonded": "Al to 2 Al and 1 Cu; O to 2 Al; N to 1 Al; H to 1 Al"}, "after": {"eV_against_the_top_on_the_structures_mesh": -0.31, "parting_Al1–O8_Å": 3.97, "bonded": "Al to 2 Al and 1 Cu; O to 2 Al; N to 1 Al; H to 1 Al"}}, "at_the_top": {"bonds_to_the_slab_Å": {"Al1–Cu(s)": [2.43], "Al1–Al(s)": [2.7, 3.15], "O8–Al(s)": [1.9, 2.34], "N12–Al(s)": [2.32], "H21–Al(s)": [1.74]}, "own_bonds_Å": {"C2–C6": 1.52, "C6–O8": 1.44, "C6–C9": 1.52, "C9–N12": 1.49, "N12–C13": 1.48, "N12–C17": 1.48, "Al1–H21": 1.78}, "bader_charge_e": -1.0, "bader_charges_e": {"Al1": 0.88, "C2": 0.01, "C6": 0.47, "O8": -1.38, "C9": 0.28, "N12": -1.08, "C13": 0.28, "C17": 0.28}, "work_function_eV": {"clean": 4.09, "with_it": 3.26}, "d_band_centre_of_the_bonded_atoms_when_clean_eV": -3.45, "largest_move_of_a_slab_atom_Å": 0.62, "wavenumbers_cm-1": "68i 63 79 83 111 151 172 179 198 207 237 245 266 269 317 332 418 443 472 502 559 576 822 842 907 916 985 995 1045 1066 1074 1114 1154 1172 1194 1221 1222 1262 1298 1315 1355 1362 1373 1400 1414 1422 1427 1433 1436 1440 1445 2825 2880 2900 2903 2928 2931 2973 2976 3001 3004 3008 3012", "structure_Å": "Al1 0.00 0.00 2.18; C2 1.31 3.28 3.63; H3 1.53 2.25 3.95; H4 2.17 3.66 3.07; H5 1.18 3.91 4.53; C6 0.06 3.32 2.77; H7 -0.14 4.37 2.45; O8 0.21 2.52 1.59; C9 -1.15 2.76 3.51; H10 -0.91 1.73 3.84; H11 -1.38 3.36 4.41; N12 -2.35 2.69 2.63; C13 -2.98 4.03 2.62; H14 -2.27 4.79 2.28; H15 -3.33 4.30 3.63; H16 -3.84 4.02 1.93; C17 -3.32 1.72 3.19; H18 -2.86 0.72 3.21; H19 -4.21 1.69 2.55; H20 -3.61 2.02 4.21; H21 1.70 0.12 1.69; Cu(s) -1.01 -0.46 0.02; Al(s) -1.79 1.98 0.49; Al(s) 1.58 -0.32 0.02; Al(s) 1.20 3.22 0.13"}}, "run_times": ["a search for a fragment's poses with the learned potential PET-MAD (136 atoms): 1,729 s on 16 vCPUs (Intel Xeon).", "a search for a step's saddles with the learned potential PET-MAD (136 atoms): 4,354 s on 16 vCPUs (Intel Xeon).", "rev-vdW-DF2 search for a saddle and its ends in our DFT code, with the learned potential PET-MAD choosing the steps, 3 runs (136 atoms): 827 to 19,559 s each on 16 vCPUs (AMD EPYC, Intel Xeon).", "rev-vdW-DF2 relaxation of a slab in our DFT code (115 atoms): 109 s on 16 vCPUs (Intel Xeon).", "rev-vdW-DF2 single point on a slab in our DFT code, with a search for lower electronic states, 3 runs (115 to 136 atoms): 36 to 1,519 s each on 16 vCPUs (AMD EPYC, Intel Xeon).", "r²SCAN+rVV10 single point on a slab in our DFT code, with a search for lower electronic states, 2 runs (115 to 136 atoms): 228 to 608 s each on 16 vCPUs (AMD EPYC, Intel Xeon).", "optB88-vdW single point on a slab in our DFT code, with a search for lower electronic states, 2 runs (115 to 136 atoms): 135 to 139 s each on 16 vCPUs (Intel Xeon).", "RPBE single point on a slab in our DFT code, with a search for lower electronic states, 2 runs (115 to 136 atoms): 85 to 106 s each on 16 vCPUs (AMD EPYC, Intel Xeon).", "searches for saddles and their ends with a learned potential, and not DFT (136 atoms): 17 s on one shared H100.", "rev-vdW-DF2 relaxation of a held top in our DFT code, with the learned potential PET-MAD choosing the steps (136 atoms): 306 s on 16 vCPUs (Intel Xeon).", "rev-vdW-DF2 force constants of an adsorbate by finite differences in our DFT code, 4 runs (136 atoms): 998 to 2,817 s each on 16 vCPUs (Intel Xeon)."]}